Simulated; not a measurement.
{"molecule": "TeF5", "what": "The cross section and rate for the ionisation of tellurium pentafluoride by electrons, with its polarisability, in the gas", "formula": "F5Te", "about": "Each species is calculated as one molecule in vacuum, in its lowest form found. Molecules are chosen to fill series, and some have never been made.", "series": ["The ions of MF5, in the gas", "The ions of TeFₙ, in the gas"], "method": {"structure": "The lowest form found of the neutral, a doublet, from starts that the learned potential OrbMol-v2 proposed. It was relaxed in ωB97X-D3(BJ), in PySCF.", "cross_section": "The binary-encounter-Bethe (BEB) model of Kim and Rudd (Phys. Rev. A 50, 3954), a formula with no fitted constant, on the binding and kinetic energies of Hartree–Fock orbitals from PySCF 2.15.1. Those are in def2-TZVP. The level with the largest share (93%) of the orbital that ωB97X-D3(BJ)'s ion lacks is moved to ωB97M-V's vertical ionisation energy, as is any that lies above that, and the others keep Hartree–Fock's energies, which are often too deep. The rates depend strongly on those levels, so they're rougher than the peak. It's the total over all the ions that a collision gives, but leaves out excitation followed by autoionisation. Orbitals of like energies are listed together. Atoms beyond Ne have that basis uncontracted, and SBKJC core potentials, after Huo and Kim (Chem. Phys. Lett. 319, 576). Ionisation from those cores is left out.", "on_G₀W₀'s_levels": "The same sum, on ωB97X-D3(BJ)'s orbitals in that basis, with their binding energies from PySCF's G₀W₀ (density-fitted, by analytic continuation), and with no level moved. Each estimates a band of the photoelectron spectrum, without spin–orbit coupling, though beyond about 20 eV a real band often breaks up into satellites. Levels that DFT puts deeper than 40 eV only keep DFT's energies, and are marked so. A level's make-up is Löwdin's, in the free atoms' orbitals. Each spin has levels of its own, which only roughly stand for the ion's multiplets.", "dipole_and_polarisability": "ωB97M-V without its VV10 term, in PySCF, with all electrons in x2c-TZVPPall and diffuse functions. The polarisability is the electronic part alone, from the dipole in small static fields."}, "checks_against_measurements": ["On 13 measured peak cross sections of main-group molecules (etchants, CO2 and halides of Si, Ga, Ge and Sn), BEB on Hartree–Fock's levels is off by a mean of 1.54 Å² (20.6%), and it misses the limits that were set beforehand (20% in values, 50% in their differences, and 85% of those with the right sign). Its mean signed error is -9.8%, and its largest is 3.71 Å². Its differences between related molecules are 38% off, and 10 of the 11 that are clearly not zero have the right sign. On those 13, BEB on G₀W₀'s levels is off by 22.7%, and misses the limits too. On 7 more (alcohols, oxides of nitrogen and C2H2), which are too few to judge, the two are off by 12.5% and 20.6%, or 16.1% and 19.5% with a rough value for SiMe4.", "The rates, and the cross sections away from the peak, aren't checked.", "On 240 measured photoelectron bands up to 20 eV, of 50 small closed-shell molecules with no metal (matched in order), G₀W₀ is off by a mean of 0.24 eV (1.6%) and at most 1.0 eV, which passes the limit of 3% that was set beforehand. On 58 measured first bands of closed shells, many with heavy atoms, G₀W₀ is off by a mean of 0.15 eV (1.3%) and at most 0.5 eV, which passes the limit of 3% that was set beforehand. Radicals' aren't checked.", "On 16 measured polarisabilities (of hydrides, halides, three metallocenes and OsO4), ωB97M-V is off by a mean of 0.31 Å³ (3.6%), which passes the limit of 6% that was set beforehand, as do its trends. It had no case like this one, so this counts as unchecked."], "vertical_ionisation_energy_eV": {"ωB97M-V": 11.98, "PBE0-D3(BJ)": 11.97, "r²SCAN-D4": 11.76, "B2GP-PLYP-D3(BJ)": 11.89, "CCSD(T)": 11.76}, "Hartree–Fock_orbitals_[binding_eV,kinetic_eV,electrons]": [[13.7, 59.6, 1, "moved to the ionisation energy"], [17.0, 81.4, 1], [18.2, 86.8, 4], [18.6, 87.0, 6], [18.9, 85.7, 4], [19.6, 80.6, 4], [20.0, 79.7, 3], [20.5, 68.8, 1], [21.2, 68.7, 3], [22.1, 72.4, 2], [25.7, 55.0, 1], [26.8, 51.7, 1], [43.7, 104.6, 5], [44.5, 104.7, 3], [45.6, 94.1, 2], [716.9, 1013.5, 10]], "BEB_cross_section_Å²": {"12 eV": 0.000489, "15 eV": 0.0892, "20 eV": 0.425, "30 eV": 2.67, "50 eV": 5.46, "70 eV": 6.76, "100 eV": 7.46, "200 eV": 7.05, "500 eV": 4.76, "1000 eV": 3.05}, "its_peak": {"eV": 122, "Å²": 7.56}, "BEB_rate_coefficient_for_Maxwellian_electrons_m³_per_s": {"kT = 2 eV": {"value": 1.4e-17, "with_the_methods'_highest_and_lowest_ionisation_energies": [1.4e-17, 1.6e-17]}, "kT = 3 eV": {"value": 2.1e-16, "with_the_methods'_highest_and_lowest_ionisation_energies": [2.1e-16, 2.3e-16]}, "kT = 5 eV": {"value": 2.7e-15, "with_the_methods'_highest_and_lowest_ionisation_energies": [2.7e-15, 2.8e-15]}, "kT = 10 eV": {"value": 2.5e-14, "with_the_methods'_highest_and_lowest_ionisation_energies": [2.5e-14, 2.6e-14]}}, "on_G₀W₀'s_levels": {"G₀W₀_levels_[binding_eV,kinetic_eV,electrons,make-up]": [[12.1, 69.6, 1, "53% F 2p, 26% Te 5s"], [15.6, 90.3, 3, "100% F 2p"], [16.0, 88.8, 6, "99% F 2p"], [16.3, 86.3, 5, "99% F 2p"], [16.7, 87.2, 2, "98% F 2p"], [17.2, 78.8, 6, "99% F 2p"], [18.5, 68.4, 1, "78% F 2p"], [18.9, 67.8, 3, "77% F 2p"], [19.3, 71.4, 2, "80% F 2p"], [23.3, 55.8, 1, "45% F 2p, 36% Te 5s"], [23.8, 53.3, 1, "40% F 2p, 40% Te 5s"], [37.2, 106.1, 4, "92% F 2s"], [37.8, 104.8, 4, "90% F 2s"], [39.2, 89.2, 2, "78% F 2s"], [674.9, 1012.9, 10, "100% F 1s", "DFT's"]], "BEB_cross_section_Å²": {"15 eV": 0.0738, "20 eV": 1.14, "30 eV": 4.0, "50 eV": 7.19, "70 eV": 8.57, "100 eV": 9.23, "200 eV": 8.49, "500 eV": 5.62, "1000 eV": 3.58}, "its_peak": {"eV": 113, "Å²": 9.27}, "BEB_rate_coefficient_for_Maxwellian_electrons_m³_per_s": {"kT = 2 eV": 2.3e-17, "kT = 3 eV": 3.9e-16, "kT = 5 eV": 4.6e-15, "kT = 10 eV": 3.8e-14}, "agreement": "Its first level, at 12.13 eV, is 1% above ωB97M-V's vertical ionisation energy. Its peak is 23% above that on Hartree–Fock's levels, and its rate at kT = 3 eV is 81% above theirs."}, "in_ωB97M-V": {"dipole_moment_D": 1.64, "mean_polarisability_Å³": 6.26}, "atoms_in_ωB97X-D3(BJ)_Å": "Te 0.000 0.000 0.000; F -1.141 0.308 -1.467; F 0.640 1.702 -0.143; F -1.344 0.606 1.174; F 1.346 -0.603 -1.173; F 1.142 -0.305 1.467", "run_times": ["ωB97X-D3(BJ) relaxations of a neutral species, with its vibrations, and its single points in four functionals and with spin–orbit coupling, and its ions at that structure, its Hartree–Fock orbitals and its dipole in small fields, in PySCF (6 atoms): 878 s on 4 vCPUs (AMD EPYC).", "ωB97X-D3(BJ) single points of a neutral and its cation, with the neutral's Hartree–Fock orbitals and G0W0 levels, in PySCF (6 atoms): 88 s on 4 vCPUs (Intel Xeon)."]}